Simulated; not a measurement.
{"formula": "Rb5NbS4F2", "space_group": "Amm2", "property": "relaxed structure and formation energy", "method": {"name": "r²SCAN+rVV10", "program": "dft"}, "notes": ["A learned potential took the relaxation's first steps, and DFT finished it. No distortion of lower symmetry was looked for, except any that an order of spins or orbitals brings, so the crystal may be unstable against one.", "The hull is built from a list of measured and predicted phases of these elements, in the same method. Most of those were relaxed by a learned potential and then loosely by DFT, which in a few left the potential's cell as it was.", "In our tests the cohesive energies of 22 transition metals missed by 0.4 eV per atom on average, and a compound carries its elements' errors in proportion.", "A label such as Rb1 counts that element's sites, in the structure's order.", "The formation energy is relative to bcc Rb, bcc Nb, orthorhombic S₈ and F₂ molecules.", "Our list of phases has no other structure of this formula, so none was compared.", "The gap in r²SCAN+rVV10 is typically 20 to 30% too narrow, by our tests."], "structure": {"cell": {"a": 8.477, "b": 12.15, "c": 7.317}, "sites": [["Rb", "2a", 0, 0, 0], ["Rb", "8f", 0.225, 0.2041, 0.393], ["Nb", "2b", 0.5, 0, 0.883], ["S", "4c", 0.2788, 0, 0.7035], ["S", "4e", 0.5, 0.1482, 0.0732], ["F", "4d", 0, 0.2053, 0.1265]], "relaxed_in": "r²SCAN+rVV10", "before_relaxation": {"source": "a calculated one from the Alexandria database", "space_group": "Amm2", "cell": {"a": 8.631, "b": 12.507, "c": 7.461}, "sites": [["Rb", "2a", 0, 0, 0], ["Rb", "8f", 0.228, 0.2032, 0.4056], ["Nb", "2b", 0.5, 0, 0.8903], ["S", "4c", 0.2822, 0, 0.7121], ["S", "4e", 0.5, 0.1455, 0.0783], ["F", "4d", 0, 0.2011, 0.14]]}}, "values": {"formation_energy_eV_per_atom": -1.886, "energy_above_hull_meV_per_atom": 67, "cohesive_energy_eV_per_atom": 3.97, "band_gap_eV": 2.96, "gap_is_direct": true, "least_direct_gap_eV": 2.96, "density_g_per_cm3": 3.03, "volume_Å3_per_atom": 31.4, "magnetic_order": "none", "dimensions_of_bonding": 3, "is_polar": true, "nearest_neighbours_Å": {"Nb–S": 2.28, "Rb–F": 2.66}, "neighbours": {"Rb1": "2 F at 2.66 Å (139° apart) and 2 S at 3.21 Å [RbF₂S₂, with angles of 95, 104 and 139°]", "Rb2": "2 F at 2.73 and 2.79 Å (88° apart), 4 S (3 at 3.22 to 3.39 and 1 at 3.88 Å) and 3 Rb (1 at 3.81 and 2 at 3.82 Å)", "Nb": "4 S (2 at 2.28 and 2 at 2.29 Å) [NbS₄ tetrahedron]", "S1": "1 Nb at 2.29 Å and 5 Rb (1 at 3.21, 2 at 3.39 and 2 at 3.88 Å)", "S2": "1 Nb at 2.28 Å and 4 Rb (2 at 3.22 and 2 at 3.37 Å)", "F": "5 Rb (1 at 2.66, 2 at 2.73 and 2 at 2.79 Å)"}, "lowest_mixture_of_other_formulas": [{"formula": "Rb3NbS4", "space_group": "Pnma", "share_of_atoms": 0.667, "formation_energy_eV_per_atom": -1.472, "structure_is_from": "the Materials Project"}, {"formula": "RbF", "space_group": "Fm-3m", "share_of_atoms": 0.333, "formation_energy_eV_per_atom": -2.916, "structure_is_from": "the Materials Project"}], "energy_above_that_mixture_meV_per_atom": 67}, "notes_on_the_results": {"notes": ["No moments survive from a start with parallel spins.", "The band gap is direct, at the zone-boundary point k = (0.5, 1, 0). Here k is in the reciprocal axes of the conventional cell."], "on_the_method": {"known_error": "On compounds with a large volume per atom in our tests, it missed measured formation enthalpies by 0.06 eV per atom and volumes by 1.7% on average. Its competing phases and elements may have used any of our builds. Put on one zero, their energies agreed within 0.13 meV per atom in nine of ten, but about one magnetic run in fifty ended in another state."}}, "run_times": {"relaxation_and_ground_state": ["The learned potential PET-MAD, first guess at the structure, which DFT may not use (12 atoms): 12 s on 4 vCPUs (AMD EPYC).", "r²SCAN+rVV10 single point, 2 runs (12 atoms): 14 s (90 k-points) and 34 s (36 k-points, spin-polarised) on 4 vCPUs.", "r²SCAN+rVV10 relaxation (12 atoms, 36 k-points, 6 steps): 11 s on 16 vCPUs (Intel Xeon).", "r²SCAN+rVV10 single point with band energies (12 atoms, 36 k-points, bands at 44 k-points): 8 s on 16 vCPUs (AMD EPYC).", "r²SCAN+rVV10 single point with band energies (12 atoms, 36 k-points, bands at 4 k-points): 7 s on 4 vCPUs (AMD EPYC).", "Together these used 9.5 vCPU-minutes."]}}